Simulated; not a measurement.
{"formula": "BaZn2Si2O7", "space_group": "Cmcm", "property": "infrared spectrum", "method": {"name": "r²SCAN, from the harmonic vibrations at Γ and the Born charges", "program": "dft", "known_error": "In our tests of r²SCAN on 200 measured infrared and Raman lines of 41 crystals, half of the frequencies were within 1.6% and nine in ten within 7%, soft ones worst, but no intensity was compared with a measurement."}, "notes": ["By symmetry, the optical modes are 10Ag + 11B1g + 7B2g + 8B3g, seen in Raman spectra alone; 8B1u + 10B2u + 9B3u, seen in infrared spectra alone; and 6Au, seen in neither.", "Only a few kinds of bond are examined in naming a mode's motion, so it may also stretch others.", "The lines are at their harmonic, transverse frequencies. Stability away from Γ wasn't calculated. Intensities are areas, averaged over directions and for a mole of the formula as it's written. A relative one has the largest as 100, and is null where symmetry forbids the line. Brackets give the direction of the field that is absorbed. Only the main shares of the kinetic energy are given.", "The remaining notes are on the crystal's structure and ground state.", "The gap in r²SCAN is typically 20 to 30% too narrow, by our tests."], "values": {"infrared_active_lines": 27, "strongest_line_cm-1": 981, "its_intensity_km_per_mol": 1499, "total_intensity_km_per_mol": 7118, "highest_polar_longitudinal_frequency_cm-1": 1064, "lines": [{"frequency_cm-1": 62, "symmetry": "B1g", "relative_intensity": null, "raman_active": true, "kinetic_energy": "Ba 76%"}, {"frequency_cm-1": 64, "symmetry": "B3g", "relative_intensity": null, "raman_active": true, "kinetic_energy": "Ba 71%, O 17%"}, {"frequency_cm-1": 75, "symmetry": "Ag", "relative_intensity": null, "raman_active": true, "kinetic_energy": "Ba 97%"}, {"frequency_cm-1": 76, "symmetry": "B2u (∥ b)", "relative_intensity": 6, "raman_active": false, "kinetic_energy": "Ba 62%, O 24%"}, {"frequency_cm-1": 77, "symmetry": "B2g", "relative_intensity": null, "raman_active": true, "kinetic_energy": "Zn 64%, O 35%"}, {"frequency_cm-1": 82, "symmetry": "B1u (∥ c)", "relative_intensity": 2, "raman_active": false, "kinetic_energy": "Zn 36%, O 32%, Ba 30%"}, {"frequency_cm-1": 95, "symmetry": "B1g", "relative_intensity": null, "raman_active": true, "kinetic_energy": "O 70%, Si 17%", "motion": "turns Si₂O₇ groups"}, {"frequency_cm-1": 105, "symmetry": "B3u (∥ a)", "relative_intensity": 5, "raman_active": false, "kinetic_energy": "Ba 63%, O 19%"}, {"frequency_cm-1": 113, "symmetry": "B1u (∥ c)", "relative_intensity": 0, "raman_active": false, "kinetic_energy": "Zn 43%, O 39%, Ba 17%"}, {"frequency_cm-1": 116, "symmetry": "B3g", "relative_intensity": null, "raman_active": true, "kinetic_energy": "O 54%, Zn 39%"}, {"frequency_cm-1": 122, "symmetry": "Ag", "relative_intensity": null, "raman_active": true, "kinetic_energy": "Zn 71%, O 21%"}, {"frequency_cm-1": 133, "symmetry": "Au", "relative_intensity": null, "raman_active": false, "kinetic_energy": "Zn 76%, O 22%"}, {"frequency_cm-1": 141, "symmetry": "B2g", "relative_intensity": null, "raman_active": true, "kinetic_energy": "Zn 81%, O 19%"}, {"frequency_cm-1": 147, "symmetry": "B1g", "relative_intensity": null, "raman_active": true, "kinetic_energy": "Zn 40%, Ba 23%, Si 19%"}, {"frequency_cm-1": 157, "symmetry": "B1u (∥ c)", "relative_intensity": 8, "raman_active": false, "kinetic_energy": "Zn 43%, O 39%, Ba 16%"}, {"frequency_cm-1": 159, "symmetry": "Au", "relative_intensity": null, "raman_active": false, "kinetic_energy": "O 81%", "motion": "bends Si₂O₇ groups"}, {"frequency_cm-1": 163, "symmetry": "B3u (∥ a)", "relative_intensity": 5, "raman_active": false, "kinetic_energy": "O 77%, Si 17%", "motion": "turns Si₂O₇ groups"}, {"frequency_cm-1": 164, "symmetry": "B2u (∥ b)", "relative_intensity": 8, "raman_active": false, "kinetic_energy": "O 55%, Zn 36%"}, {"frequency_cm-1": 169, "symmetry": "B3g", "relative_intensity": null, "raman_active": true, "kinetic_energy": "Zn 37%, O 33%, Ba 24%"}, {"frequency_cm-1": 184, "symmetry": "B2g", "relative_intensity": null, "raman_active": true, "kinetic_energy": "O 58%, Zn 26%, Si 16%", "motion": "bends Si₂O₇ groups"}, {"frequency_cm-1": 186, "symmetry": "B1g", "relative_intensity": null, "raman_active": true, "kinetic_energy": "Zn 76%, O 23%"}, {"frequency_cm-1": 200, "symmetry": "Ag", "relative_intensity": null, "raman_active": true, "kinetic_energy": "O 79%, Si 20%", "motion": "shifts Si₂O₇ groups"}, {"frequency_cm-1": 200, "symmetry": "B2u (∥ b)", "relative_intensity": 0, "raman_active": false, "kinetic_energy": "Zn 79%, O 17%"}, {"frequency_cm-1": 244, "symmetry": "B1u (∥ c)", "relative_intensity": 10, "raman_active": false, "kinetic_energy": "O 69%, Zn 20%"}, {"frequency_cm-1": 271, "symmetry": "B3g", "relative_intensity": null, "raman_active": true, "kinetic_energy": "O 89%"}, {"frequency_cm-1": 271, "symmetry": "B1g", "relative_intensity": null, "raman_active": true, "kinetic_energy": "O 43%, Zn 39%, Si 19%"}, {"frequency_cm-1": 277, "symmetry": "Au", "relative_intensity": null, "raman_active": false, "kinetic_energy": "O 74%, Si 23%", "motion": "turns Si₂O₇ groups"}, {"frequency_cm-1": 282, "symmetry": "B1u (∥ c)", "relative_intensity": 7, "raman_active": false, "kinetic_energy": "O 73%, Zn 16%", "motion": "bends Si₂O₇ groups"}, {"frequency_cm-1": 283, "symmetry": "B3u (∥ a)", "relative_intensity": 14, "raman_active": false, "kinetic_energy": "Zn 50%, O 39%"}, {"frequency_cm-1": 287, "symmetry": "B2g", "relative_intensity": null, "raman_active": true, "kinetic_energy": "O 71%, Si 18%", "motion": "turns Si₂O₇ groups"}, {"frequency_cm-1": 297, "symmetry": "B3g", "relative_intensity": null, "raman_active": true, "kinetic_energy": "O 75%, Zn 15%", "motion": "bends Si₂O₇ groups"}, {"frequency_cm-1": 299, "symmetry": "B2u (∥ b)", "relative_intensity": 9, "raman_active": false, "kinetic_energy": "O 54%, Zn 27%, Si 18%"}, {"frequency_cm-1": 313, "symmetry": "Ag", "relative_intensity": null, "raman_active": true, "kinetic_energy": "O 66%, Si 21%", "motion": "bends Si₂O₇ groups"}, {"frequency_cm-1": 335, "symmetry": "Ag", "relative_intensity": null, "raman_active": true, "kinetic_energy": "O 83%", "motion": "bends Si₂O₇ groups"}, {"frequency_cm-1": 343, "symmetry": "B2u (∥ b)", "relative_intensity": 2, "raman_active": false, "kinetic_energy": "O 85%", "motion": "bends Si₂O₇ groups"}, {"frequency_cm-1": 398, "symmetry": "B3u (∥ a)", "relative_intensity": 6, "raman_active": false, "kinetic_energy": "O 65%, Si 31%", "motion": "bends Si₂O₇ groups"}, {"frequency_cm-1": 407, "symmetry": "B1g", "relative_intensity": null, "raman_active": true, "kinetic_energy": "O 76%", "motion": "bends Si₂O₇ groups"}, {"frequency_cm-1": 437, "symmetry": "B3u (∥ a)", "relative_intensity": 1, "raman_active": false, "kinetic_energy": "O 59%, Si 41%", "motion": "bends Si₂O₇ groups"}, {"frequency_cm-1": 445, "symmetry": "B2g", "relative_intensity": null, "raman_active": true, "kinetic_energy": "O 86%", "motion": "bends Si₂O₇ groups"}, {"frequency_cm-1": 447, "symmetry": "B1g", "relative_intensity": null, "raman_active": true, "kinetic_energy": "O 52%, Si 36%", "motion": "bends Si₂O₇ groups"}, {"frequency_cm-1": 455, "symmetry": "Au", "relative_intensity": null, "raman_active": false, "kinetic_energy": "O 81%", "motion": "bends Si₂O₇ groups"}, {"frequency_cm-1": 467, "symmetry": "B1u (∥ c)", "relative_intensity": 8, "raman_active": false, "kinetic_energy": "O 91%", "motion": "bends Si₂O₇ groups"}, {"frequency_cm-1": 472, "symmetry": "B2u (∥ b)", "relative_intensity": 18, "raman_active": false, "kinetic_energy": "O 71%, Si 27%", "motion": "bends Si₂O₇ groups"}, {"frequency_cm-1": 479, "symmetry": "Ag", "relative_intensity": null, "raman_active": true, "kinetic_energy": "O 76%, Si 24%", "motion": "bends Si₂O₇ groups"}, {"frequency_cm-1": 495, "symmetry": "B1g", "relative_intensity": null, "raman_active": true, "kinetic_energy": "O 77%, Si 22%", "motion": "bends Si₂O₇ groups"}, {"frequency_cm-1": 498, "symmetry": "B3u (∥ a)", "relative_intensity": 46, "raman_active": false, "kinetic_energy": "O 83%", "motion": "bends Si₂O₇ groups"}, {"frequency_cm-1": 510, "symmetry": "B3g", "relative_intensity": null, "raman_active": true, "kinetic_energy": "O 91%", "motion": "bends Si₂O₇ groups"}, {"frequency_cm-1": 544, "symmetry": "B2g", "relative_intensity": null, "raman_active": true, "kinetic_energy": "O 77%, Si 16%", "motion": "bends Si₂O₇ groups"}, {"frequency_cm-1": 548, "symmetry": "Ag", "relative_intensity": null, "raman_active": true, "kinetic_energy": "O 83%", "motion": "bends Si₂O₇ groups"}, {"frequency_cm-1": 550, "symmetry": "B2u (∥ b)", "relative_intensity": 2, "raman_active": false, "kinetic_energy": "O 80%, Si 17%", "motion": "bends Si₂O₇ groups"}, {"frequency_cm-1": 563, "symmetry": "B1u (∥ c)", "relative_intensity": 28, "raman_active": false, "kinetic_energy": "O 76%, Si 21%", "motion": "bends Si₂O₇ groups"}, {"frequency_cm-1": 582, "symmetry": "Au", "relative_intensity": null, "raman_active": false, "kinetic_energy": "O 84%, Si 16%", "motion": "bends Si₂O₇ groups"}, {"frequency_cm-1": 594, "symmetry": "B3g", "relative_intensity": null, "raman_active": true, "kinetic_energy": "O 85%", "motion": "bends Si₂O₇ groups"}, {"frequency_cm-1": 653, "symmetry": "B2u (∥ b)", "relative_intensity": 10, "raman_active": false, "kinetic_energy": "O 51%, Si 49%", "motion": "stretches Si–O symmetrically"}, {"frequency_cm-1": 666, "symmetry": "Ag", "relative_intensity": null, "raman_active": true, "kinetic_energy": "O 54%, Si 46%", "motion": "stretches Si–O symmetrically"}, {"frequency_cm-1": 832, "symmetry": "B3u (∥ a)", "relative_intensity": 61, "raman_active": false, "kinetic_energy": "O 81%, Si 18%", "motion": "stretches Si–O"}, {"frequency_cm-1": 834, "symmetry": "B1g", "relative_intensity": null, "raman_active": true, "kinetic_energy": "O 81%, Si 19%", "motion": "stretches Si–O"}, {"frequency_cm-1": 881, "symmetry": "B2u (∥ b)", "relative_intensity": 14, "raman_active": false, "kinetic_energy": "O 69%, Si 30%", "motion": "stretches Si–O"}, {"frequency_cm-1": 886, "symmetry": "Ag", "relative_intensity": null, "raman_active": true, "kinetic_energy": "O 64%, Si 36%", "motion": "stretches Si–O"}, {"frequency_cm-1": 925, "symmetry": "B1g", "relative_intensity": null, "raman_active": true, "kinetic_energy": "O 70%, Si 30%", "motion": "stretches Si–O antisymmetrically"}, {"frequency_cm-1": 938, "symmetry": "B3u (∥ a)", "relative_intensity": 24, "raman_active": false, "kinetic_energy": "O 88%", "motion": "stretches Si–O antisymmetrically"}, {"frequency_cm-1": 938, "symmetry": "B1g", "relative_intensity": null, "raman_active": true, "kinetic_energy": "O 81%, Si 19%", "motion": "stretches Si–O antisymmetrically"}, {"frequency_cm-1": 950, "symmetry": "B2u (∥ b)", "relative_intensity": 75, "raman_active": false, "kinetic_energy": "O 68%, Si 32%", "motion": "stretches Si–O"}, {"frequency_cm-1": 957, "symmetry": "Ag", "relative_intensity": null, "raman_active": true, "kinetic_energy": "O 71%, Si 29%", "motion": "stretches Si–O"}, {"frequency_cm-1": 981, "symmetry": "B1u (∥ c)", "relative_intensity": 100, "raman_active": false, "kinetic_energy": "O 56%, Si 44%", "motion": "stretches Si–O antisymmetrically"}, {"frequency_cm-1": 986, "symmetry": "B2g", "relative_intensity": null, "raman_active": true, "kinetic_energy": "O 55%, Si 45%", "motion": "stretches Si–O antisymmetrically"}, {"frequency_cm-1": 988, "symmetry": "B3u (∥ a)", "relative_intensity": 2, "raman_active": false, "kinetic_energy": "O 64%, Si 36%", "motion": "stretches Si–O antisymmetrically"}, {"frequency_cm-1": 1012, "symmetry": "Au", "relative_intensity": null, "raman_active": false, "kinetic_energy": "O 58%, Si 42%", "motion": "stretches Si–O antisymmetrically"}, {"frequency_cm-1": 1028, "symmetry": "B3g", "relative_intensity": null, "raman_active": true, "kinetic_energy": "O 56%, Si 44%", "motion": "stretches Si–O antisymmetrically"}]}, "structure": {"cell": {"a": 12.962, "b": 7.843, "c": 6.621}, "sites": [["Ba", "4c", 0, 0.2331, 0.25], ["Zn", "8e", 0.2747, 0, 0], ["Si", "8g", 0.1188, 0.796, 0.25], ["O", "4c", 0, 0.8807, 0.25], ["O", "8g", 0.1928, 0.9662, 0.25], ["O", "16h", 0.1318, 0.3104, 0.5444]], "relaxed_in": "r²SCAN", "starting_structure": "a calculated one from the Materials Project"}, "ground_state": {"method": "r²SCAN", "program": "dft", "energy_above_hull_meV_per_atom": 0, "magnetic_order": "none"}, "notes_on_the_results": {"notes": ["The Born charges, as means over directions and each element's atoms, are 2.70 for Ba, 2.08 for Zn, 3.02 for Si and −1.84 for O. A line's dipole needn't follow from the mean Born charges, since their principal values run from −2.95 to −1.24 for O."]}, "run_times": {"this_property": ["r²SCAN DFPT Γ-point phonons, permittivity and Born charges with their ground state (24 atoms, 36 k-points, further k-points of its own for the field's response): 37 s on 16 vCPUs (AMD EPYC)."]}}